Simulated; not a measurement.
{"formula": "Cs2NpF7", "space_group": "C2/c", "property": "Mössbauer parameters", "of": {"nucleus": "237Np"}, "method": {"name": "r²SCAN", "program": "dft", "known_error": "In our tests its isomer shifts missed 6 measured ones by 6 mm/s on average, of a range of 92."}, "notes": ["The parameters are for atoms at rest. They are calculated with harder PAW data than usual. Velocities are for the γ ray of 59.54 keV. They are calculated without the U, on the structure and in the magnetic order that r²SCAN+U gave. The coupling is eQVzz, for the ground level's tabulated quadrupole moment Q of +3886 mb (Stone, IAEA, INDC(NDS)-0833, 2021).", "The isomer shift is against NpAl₂, from the density at the nucleus by a straight line that is fitted to the measured shifts of 6 sites. So few sites, of which only one is in a metal, make the known error itself unsure. The one of Np(VI) was missed by 16 mm/s when it was left out of the fit. We haven't compared this nucleus's calculated couplings with measured ones.", "Spin–orbit coupling is left out, which can move the gradients at and beside Np. In our tests it moved some heavy elements' by next to nothing, and Bi's in Bi₂Se₃ by over half.", "The gradients are those of the magnetic state, whose order, uneven filling of the orbitals or slight distortion can give a site a gradient or an asymmetry that the structure's symmetry forbids.", "The remaining notes are on the crystal's structure and ground state.", "The ground state's moments on neptunium are the spins alone, without the orbital moments that spin–orbit coupling brings. The real moments on neptunium, and their order, may be quite different, or they may vanish.", "With spin–orbit coupling a gap in r²SCAN+U is usually too narrow, so it needn't be nearer the real one than the gap without.", "r²SCAN+U can choose the wrong magnetic order, or give one to a crystal that really has none."], "caution": "The crystal's structure or ground state is in some doubt; see the notes after the results.", "structure": {"cell": {"a": 15.191, "b": 7.294, "c": 8.553, "beta": 128.41}, "sites": [["Cs", "8f", 0.1695, 0.0145, 0.2218], ["Np", "4e", 0, 0.547, 0.25], ["F", "4e", 0, 0.8477, 0.25], ["F", "8f", 0.1036, 0.3065, 0.415], ["F", "8f", 0.0707, 0.3783, 0.0495], ["F", "8f", 0.1607, 0.3802, 0.8424]], "relaxed_in": "r²SCAN+U (U = 1 eV on Np)", "starting_structure": "a calculated one from the Alexandria database"}, "values": {"sites": {"Np": {"isomer_shift_mm_per_s": -36, "quadrupole_coupling_mm_per_s": null}}}, "ground_state": {"method": "r²SCAN+U", "program": "dft", "energy_above_hull_meV_per_atom": 0, "magnetic_order": "ferromagnetic", "kind_of_order_is_decided_in_this_method": false}, "notes_on_the_results": {"notes": ["At Np the calculation gives a quadrupole coupling eQVzz of +107.36 mm/s, from Vzz = +54.9 at 50° to its shortest bond (to F) and η = 0.10, with Vzz in 10²¹ V/m².", "No quadrupole coupling is given as a value, since the f shell may be partly filled, and this calculation can't be relied on for which of its orbitals are filled.", "No hyperfine field is given, since at Np it usually comes mostly from the 5f electrons' orbital moment, which needs spin–orbit coupling.", "The remaining notes are on the crystal's structure and ground state.", "The crystal's relaxation moved far from the starting structure.", "The magnetic order is undecided, since the lowest states are too close to rank with confidence.", "The gap depends on the order: in r²SCAN+U and on the same k-points, another state, with opposed spins and no net moment, has a gap that is 0.11 eV wider.", "The electrons with a U may settle in several states, and this is the lowest that a search found in this cell."]}, "run_times": {"this_property": ["r²SCAN single point (20 atoms, 30 k-points, spin-polarised): 1.8 min on 4 vCPUs (Intel Xeon).", "r²SCAN single point (20 atoms, 120 k-points, spin-polarised): 58 s on 16 vCPUs (Intel Xeon).", "r²SCAN single point with electric field gradients (20 atoms, 120 k-points, spin-polarised, 800 eV cutoff): 2.4 min on 16 vCPUs (Intel Xeon).", "Together these used 61 vCPU-minutes."]}}